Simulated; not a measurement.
{"formula": "Ag5CdCl12", "space_group": "P-1", "property": "effective masses", "method": {"name": "r²SCAN+rVV10 without spin–orbit coupling or phonons, as the bare bands' conductivity masses, averaged over each edge's carriers at 300 K", "program": "The DFT code and BoltzTraP2 26.3.1"}, "notes": ["A carrier's mass is the harmonic mean over directions.", "The distance to the next band is the least at one k-point, among the states within 0.1 eV of the edge.", "The moments are held in their order, which a real crystal may have lost at 300 K. Another order, even of nearly the same energy, can halve or double a heavy mass.", "Values are capped at 50 mₑ. A heavier mass is only rough, and the interpolation's noise can make it far too light.", "The calculated cell is nearly 6 copies of a smaller one. That folds the bands, so the next band can be the same one, brought from another wavevector.", "The remaining notes are on the crystal's structure and ground state.", "Without a U, the gap in r²SCAN+rVV10 of a compound with moments on an open d shell can be several times too narrow.", "r²SCAN+rVV10 can choose the wrong magnetic order, or give one to a crystal that really has none."], "caution": "Some of these results are doubtful; see the notes after them.", "structure": {"cell": {"a": 6.458, "b": 6.444, "c": 11.622, "alpha": 85.48, "beta": 101.15, "gamma": 113.9}, "sites": [["Ag", "1a", 0, 0, 0], ["Ag", "2i", 0.1668, 0.3333, 0.5], ["Ag", "2i", 0.3331, 0.6683, 0.002], ["Cd", "1f", 0.5, 0, 0.5], ["Cl", "2i", 0.0031, 0.7105, 0.8736], ["Cl", "2i", 0.1094, 0.6511, 0.3811], ["Cl", "2i", 0.2383, 0.0404, 0.6294], ["Cl", "2i", 0.3339, 0.9572, 0.1283], ["Cl", "2i", 0.3316, 0.3787, 0.8749], ["Cl", "2i", 0.4152, 0.3084, 0.3707]], "relaxed_in": "r²SCAN+rVV10", "starting_structure": "a calculated one from the Alexandria database"}, "values": {"electron_mass_mₑ": 44, "electron_masses_by_direction_mₑ": {"at 8° from [1−1−1]": 21, "at 30° from [1−11]": "over 50", "at 23° from the normal to the ac plane": "over 50"}, "electron_mass_within_layers_mₑ": "over 50", "electron_density_of_states_mass_mₑ": 13, "effective_density_of_conduction_states_at_300_K_per_cm3": 1.1e+21, "distance_to_the_next_conduction_band_of_its_spin_eV": 0.04, "hole_mass_mₑ": 16, "hole_masses_by_direction_mₑ": {"at 4° from [1−10]": 7.2, "at 12° from [111]": 22, "at 28° from [11−1]": "over 50"}, "hole_mass_within_layers_mₑ": 13, "hole_density_of_states_mass_mₑ": 11, "effective_density_of_valence_states_at_300_K_per_cm3": 8.6e+20, "distance_to_the_next_valence_band_of_its_spin_eV": 0.04}, "ground_state": {"method": "r²SCAN+rVV10", "program": "dft", "energy_above_hull_meV_per_atom": 16, "magnetic_order": "antiferromagnetic"}, "notes_on_the_results": {"notes": ["Electrons: 21.2 mₑ at 8° from [1−1−1], 64 at 30° from [1−11] and 210 at 23° from the normal to the ac plane, with a harmonic mean of 44.3. Within the layers the mass runs from 34.1 mₑ at 5° from [1−10] to 160 at 5° from [110], with a harmonic mean of 56, or 40.5 with the heavier counted as 50. Their density-of-states mass, with all bands and valleys, is 12.8 mₑ. At the edge's own wavevector, the next band of its spin lies 0.05 eV higher. Among the states within 0.1 eV of the edge, that vertical distance falls to about 0.04 eV.", "Holes: 7.16 mₑ at 4° from [1−10], 22.1 at 12° from [111] and 200 at 28° from [11−1], with a harmonic mean of 15.8. Within the layers the mass runs from 7.19 mₑ along [1−10] to 72 along [110], with a harmonic mean of 13.1, or 12.6 with the heavier counted as 50. Their density-of-states mass, with all bands and valleys, is 10.6 mₑ. At the edge's own wavevector, the next band of its spin lies 0.15 eV lower. Among the states within 0.1 eV of the edge, that vertical distance falls to about 0.04 eV.", "The gap of these bands, 0.44 eV, is well under HSE06's, 1.42, so their edges may be other states than the real ones, or have other shapes.", "The remaining notes are on the crystal's structure and ground state.", "A non-collinear magnetic order, of which none was calculated, is likely to be lower."], "on_the_method": {"known_error": "We have no test on magnets or on bands as narrow as its electrons' and holes', whose masses depend strongly on the functional, and whose real carriers often hop as small polarons."}}, "run_times": {"this_property": ["r²SCAN+rVV10 single point with band energies, 9 runs (36 atoms, 54 k-points, spin-polarised): from 40 s (bands at 1 k-point) to 5.7 min (bands at 160 k-points) on 16 vCPUs, summing to 24 min.", "BoltzTraP2, band interpolation and Boltzmann transport (36 atoms, 22 bands, 244 irreducible k-points): 5 s on 4 vCPUs (AMD EPYC).", "Together these used 6.5 vCPU-hours."]}}